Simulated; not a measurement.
{"formula": "Au2Bi", "space_group": "Fd-3m", "property": "Seebeck coefficient against doping and temperature", "of": {"carriers": "electrons"}, "method": {"name": "Boltzmann equation at a constant relaxation time, on r²SCAN's bands with spin–orbit coupling", "program": "The DFT code and BoltzTraP2 26.3.1", "known_error": "In our tests on six undoped semimetals at 300 K, it had the wrong sign in four, and missed the measured coefficients by 9 to 177 μV/K. In later tests with the DFT code on ScAs and WSi₂, whose bands overlap by over 1 eV, it had the right signs, and missed their small coefficients by up to 7 μV/K. Our only test on a doped crystal whose bands overlap by over 0.1 eV in r²SCAN was Cu₃SbSe₄, which is really a semiconductor, and there it missed measured coefficients by up to 340 μV/K."}, "notes": ["Each mass is that of one parabolic band with as many electrons and the same conductivity or Seebeck coefficient. Those are of the electrons alone, and count the undoped crystal's own among them.", "While one sign of carrier conducts, the coefficient depends on how the relaxation time changes with energy, and not on its length. The second set of values has scattering in proportion to the density of states, which in doped crystals missed measurements by more, nearly always falling short, and sometimes had the wrong sign. Among undoped semimetals it had the measured sign in CoSi, NbP, NbAs, TaAs and ScAs, but on r²SCAN's bands not in Fe₂VAl.", "Doping only moves the Fermi level in the static crystal's bands, which is crude at 10²¹ per cm³. Phonon drag and polarons are left out, and whether the crystal can be so doped or so heated isn't calculated."], "caution": "Some of these results are doubtful; see the notes after them.", "structure": {"origin_choice": 2, "cell": {"a": 8.026}, "sites": [["Au", "16c", 0, 0, 0], ["Bi", "8b", 0.375, 0.375, 0.375]], "relaxed_in": "r²SCAN", "starting_structure": "a measured one from the Crystallography Open Database"}, "values": {"net_doping_per_cm3": [1e+18, 1e+19, 1e+20, 1e+21], "seebeck_coefficient_microvolt_per_K": {"300 K": [0, 0, 0, -1], "600 K": [-1, -1, -1, -4], "900 K": [-4, -4, -4, -7]}, "seebeck_coefficient_with_scattering_by_density_of_states_microvolt_per_K": {"300 K": [-3, -3, -3, 0], "600 K": [-7, -7, -7, -3], "900 K": [-12, -12, -11, -5]}, "conductivity_over_relaxation_time_1e18_per_ohm_m_s": {"300 K": [330, 330, 330, 330], "600 K": [330, 330, 330, 340], "900 K": [340, 340, 340, 340]}, "undoped_seebeck_coefficient_microvolt_per_K": {"300 K": 0, "600 K": -1, "900 K": -4}, "undoped_seebeck_coefficient_with_scattering_by_density_of_states_microvolt_per_K": {"300 K": -3, "600 K": -7, "900 K": -12}, "undoped_conductivity_over_relaxation_time_1e18_per_ohm_m_s": {"300 K": 330, "600 K": 330, "900 K": 340}, "undoped_carriers_of_each_sign_per_cm3": {"300 K": 1.7e+21, "600 K": 1.7e+21, "900 K": 1.8e+21}, "fermi_level_above_the_conduction_band_bottom_eV": {"300 K": [0.5, 0.5, 0.5, 0.59], "600 K": [0.5, 0.5, 0.51, 0.58], "900 K": [0.5, 0.5, 0.51, 0.58]}, "conductivity_mass_in_electron_masses": {"300 K": [0.33, 0.33, 0.33, 0.34], "600 K": [0.33, 0.33, 0.33, 0.34], "900 K": [0.33, 0.33, 0.33, 0.35]}, "seebeck_mass_in_electron_masses": {"300 K": [0.85, 0.85, 0.86, 0.95], "600 K": [0.88, 0.88, 0.89, 0.98], "900 K": [0.92, 0.92, 0.92, 1.0]}, "highest_power_factor_over_relaxation_time_1e10_W_per_m_K2_s": {"300 K": 0.059, "600 K": 0.45, "900 K": 1.8}, "doping_at_that_power_factor_per_cm3": {"300 K": 1e+21, "600 K": 1e+21, "900 K": 1e+21}, "seebeck_coefficient_at_that_power_factor_microvolt_per_K": {"300 K": -1, "600 K": -4, "900 K": -7}, "overlap_of_these_bands_eV": 1.53}, "ground_state": {"method": "r²SCAN", "program": "dft", "energy_above_hull_meV_per_atom": 27, "magnetic_order": "none"}, "notes_on_the_results": {"notes": ["The undoped crystal's own electrons and holes change the coefficient by 10 μV/K or more up to 10²¹ per cm³ at 300 K, up to 10²¹ at 600 K and up to 10²¹ at 900 K, and the second set's often at heavier doping and lower temperature too. Those values hang on the overlap, and on giving electrons and holes the same relaxation time. r²SCAN can close a real gap.", "The bands have an overlap of 1.53 eV, against an overlap of 1.87 eV without spin–orbit coupling. A narrow gap or an overlap can change much with the method, and these results with it.", "Within 0.3 eV of their bottom, the conduction bands have minima at a point near k = (0.25, 0.25, 0) (12 valleys), at a point near k = (0.27, 0, 0) (6 valleys, 0.05 eV higher) and at W (6 valleys, 0.20 eV higher). Here k is in the reciprocal axes of the conventional cell. Valleys with a barrier of under 15 meV between them count as one.", "BoltzTraP2 interpolated the bands from 615 k-points that symmetry leaves distinct, and misses further points in and around the overlap by about 2 meV.", "If the real crystal has a gap, even HSE06 may leave it too narrow or closed, since the structure was relaxed without one, which can move the bonds that set it.", "The undoped values hang on the overlap, and the coefficient above all on the assumption that electrons and holes have the same relaxation time.", "The highest power factor is sought among the dopings of 10¹⁷ to 10²¹ per cm³ that give the coefficient the carriers' own sign, and leave the Fermi level within 0.5 eV of the overlap. At 300, 600 and 900 K it is still rising at one of those limits. At 300, 600 and 900 K its coefficient is under 100 μV/K in size, so the carriers' own conduction of heat would leave a poor thermoelectric."]}, "run_times": {"this_property": ["r²SCAN+SOC single point with band energies, 4 runs (6 atoms, 432 k-points): from 8 s (bands at 20 k-points) to 29 s (bands at 259 k-points) on 16 vCPUs (AMD EPYC), summing to 79 s.", "BoltzTraP2, band interpolation and Boltzmann transport (6 atoms, 8 bands, 615 irreducible k-points): 17 s on 4 vCPUs (AMD EPYC).", "BoltzTraP2, band interpolation and search for valleys (6 atoms, 8 bands, 615 irreducible k-points): 16 s on 4 vCPUs (AMD EPYC).", "Together these used 23 vCPU-minutes."]}}